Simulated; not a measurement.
{"formula": "BiIn2Se4I", "space_group": "Pnma", "property": "effective masses", "method": {"name": "r²SCAN+rVV10 without spin–orbit coupling or phonons, as the bare bands' conductivity masses, averaged over each edge's carriers at 300 K", "program": "The DFT code and BoltzTraP2 26.3.1", "known_error": "Without spin–orbit coupling, masses in compounds of Tl, Pb, Bi, Po or At can be far off, and in our tests on two lead chalcogenides were about four times the measured ones or more."}, "notes": ["A carrier's mass is the harmonic mean over directions.", "The distance to the next band is the least at one k-point, among the states within 0.1 eV of the edge.", "Spin–orbit coupling on its heavy atoms can change the masses markedly.", "Coordinates of k are in the reciprocal axes of the conventional cell.", "The remaining notes are on the crystal's structure and ground state.", "Without spin–orbit coupling, the gap in r²SCAN+rVV10 of a compound of Pb, Bi or Po can be far wider than the real one, as it is in PbTe and Bi₂Te₃.", "With spin–orbit coupling a gap in r²SCAN+rVV10 is usually too narrow, so it needn't be nearer the real one than the gap without."], "caution": "The crystal's structure or ground state is in some doubt; see the notes after the results.", "values": {"electron_mass_mₑ": 0.47, "electron_masses_by_direction_mₑ": {"along b": 0.22, "along a": 0.77, "along c": 2.1}, "electron_density_of_states_mass_mₑ": 1.1, "effective_density_of_conduction_states_at_300_K_per_cm3": 2.7e+19, "conduction_bottom_at": "near k = (0.33, 0, 0)", "distance_to_the_next_conduction_band_eV": 0.0, "hole_mass_mₑ": 1.9, "hole_masses_by_direction_mₑ": {"along b": 1.5, "along a": 1.8, "along c": 2.8}, "hole_density_of_states_mass_mₑ": 5.9, "effective_density_of_valence_states_at_300_K_per_cm3": 3.6e+20, "valence_top_at": "Γ", "distance_to_the_next_valence_band_eV": 0.0}, "structure": {"cell": {"a": 13.706, "b": 4.102, "c": 16.82}, "sites": [["Bi", "4c", 0.0392, 0.25, 0.1116], ["In", "4c", 0.243, 0.25, 0.4981], ["In", "4c", 0.3929, 0.25, 0.8624], ["Se", "4c", 0.1074, 0.25, 0.9601], ["Se", "4c", 0.2204, 0.25, 0.3348], ["Se", "4c", 0.3236, 0.25, 0.6426], ["Se", "4c", 0.3854, 0.25, 0.0176], ["I", "4c", 0.0625, 0.25, 0.7226]], "relaxed_in": "r²SCAN+rVV10", "starting_structure": "a calculated one from the Materials Project"}, "ground_state": {"method": "r²SCAN+rVV10", "program": "dft", "energy_above_hull_meV_per_atom": 0, "magnetic_order": "none"}, "notes_on_the_results": {"notes": ["The remaining notes are on the crystal's structure and ground state.", "The ground state's band edges weren't searched for again with spin–orbit coupling, so its gap with that may be too wide."]}, "run_times": {"this_property": ["r²SCAN+rVV10 single point with band energies, 7 runs (32 atoms, 12 k-points): from 23 s (bands at 2 k-points) to 9.5 min (bands at 320 k-points) on 16 vCPUs, summing to 21 min.", "BoltzTraP2, band interpolation and Boltzmann transport (32 atoms, 19 bands, 631 irreducible k-points): 15 s on 4 vCPUs (AMD EPYC).", "Together these used 5.7 vCPU-hours."]}}